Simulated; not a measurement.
{"formula": "Zr6O2N", "space_group": "Pnnm", "property": "electric field gradients and quadrupole couplings", "method": {"name": "r²SCAN", "program": "dft", "known_error": "In our tests on 74 crystals, 83 quadrupole couplings of various elements lay typically 10% from the measured ones, and within 25% four times in five, though small ones can be far off."}, "notes": ["The gradients are for atoms at rest. Vzz is the tensor's principal value of largest size. A coupling is the size of eQVzz/h, for the isotope's tabulated quadrupole moment Q (Stone, IAEA, INDC(NDS)-0833, 2021). A site's number counts its element's sites in the structure's order."], "caution": "Some of these results are doubtful; see the notes after them.", "structure": {"cell": {"a": 5.187, "b": 5.664, "c": 9.808}, "sites": [["Zr", "4g", 0.2556, 0.1751, 0], ["Zr", "8h", 0.2484, 0.6602, 0.168], ["O", "4e", 0, 0, 0.161], ["N", "2c", 0, 0.5, 0]], "relaxed_in": "r²SCAN", "starting_structure": "a calculated one from the Alexandria database"}, "values": {"sites": {"Zr1": {"Vzz_1e21_V_per_m2": -4.08, "asymmetry": 0.38, "isotope": "91Zr", "quadrupole_coupling_size_MHz": 17.4, "highest_NQR_line_MHz": 5.07}, "Zr2": {"Vzz_1e21_V_per_m2": -4.6, "asymmetry": 0.41, "isotope": "91Zr", "quadrupole_coupling_size_MHz": 19.6, "highest_NQR_line_MHz": 5.7}, "O": {"Vzz_1e21_V_per_m2": -0.93, "asymmetry": 0.14, "isotope": "17O", "quadrupole_coupling_size_MHz": 0.574, "highest_NQR_line_MHz": 0.171}, "N": {"Vzz_1e21_V_per_m2": -0.64, "asymmetry": 0.52, "Vzz_axis": "along a", "isotope": "14N", "quadrupole_coupling_size_MHz": 0.314, "highest_NQR_line_MHz": 0.276}}}, "ground_state": {"method": "r²SCAN", "program": "dft", "energy_above_hull_meV_per_atom": 20, "magnetic_order": "none"}, "notes_on_the_results": {"notes": ["By Löwdin's projections, N's p orbital along the axis of Vzz holds 1.41 electrons, and the two across it 1.39 each on average. These counts move charge from anions to cations, so they compare only between sites with like neighbours, and to about 0.03 electron. In our tests an imbalance of under 0.2 electron followed the gradient poorly.", "At Zr1, Zr2 and O, a coarser mesh of k-points may change the gradient by up to a quarter, or by 0.04 × 10²¹ V/m² where it is small."]}, "run_times": {"this_property": ["r²SCAN single point with electric field gradients, 2 runs (18 atoms): 11 s (320 k-points) and 20 s (700 k-points) on 16 vCPUs (AMD EPYC).", "r²SCAN single point (18 atoms, 320 k-points): 17 s on 16 vCPUs (AMD EPYC).", "Together these used 13 vCPU-minutes."]}}